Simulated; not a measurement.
{"formula": "Ta3W2Rh", "space_group": "P4/mmm", "property": "Bader charges", "method": {"name": "r²SCAN, with Bader's analysis of the density", "program": "our DFT code", "known_error": "In our tests on over 100 crystals, our DFT code's and VASP's mean charges of an element differed by 0.01 e in the median, and by about 0.3 e at most, in perchlorates, where our DFT code's match a calculation with all the electrons."}, "notes": ["Sites are numbered by element in the order of the structure's list, and are given only where an element's atoms differ by 0.05 e or more.", "A Bader charge is not an oxidation state: in a salt it's usually smaller, and in an alloy it also counts how the atoms share the space.", "Our own script averages the atoms' charges, and gives any maximum of the density on a bond between two like atoms of a non-metal or metalloid to those atoms.", "Electrons between the atoms, as in an electride, count as an atom's unless the density has a maximum there.", "The values leave out spin–orbit coupling."], "structure": {"cell": {"a": 3.22, "c": 9.574}, "sites": [["Ta", "1a", 0, 0, 0], ["Ta", "2g", 0, 0, 0.3322], ["W", "2h", 0.5, 0.5, 0.1709], ["Rh", "1d", 0.5, 0.5, 0.5]], "relaxed_in": "r²SCAN", "starting_structure": "a calculated one from the Alexandria database"}, "values": {"mean_charges_e": {"Ta": 0.9, "W": -0.72, "Rh": -1.25}, "charges_of_unlike_sites_e": {"Ta1": 0.77, "Ta2": 0.96}, "mean_basin_volumes_Å3": {"Ta": 14.4, "W": 18.6, "Rh": 18.8}}, "ground_state": {"method": "r²SCAN", "program": "our DFT code", "energy_above_hull_meV_per_atom": 31, "magnetic_order": "none"}, "run_times": {"this_property": ["Our DFT code, r²SCAN single point with Bader charges (6 atoms, 864 k-points): 26 s on 4 vCPUs (AMD EPYC)."]}}